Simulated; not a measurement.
{"reaction": "RuO4 → RuO3 + O", "what": "Loss of O from ruthenium tetroxide as an atom, in the gas", "about": "Each species is calculated as one uncharged molecule in vacuum, in its lowest form found, whatever its form in a real solid, liquid or vapour. Molecules are chosen to fill series, and some have never been made.", "series": ["Loss of O from RuOₙ as an atom, in the gas"], "method": {"program": "The DFT code, in Gaussian basis sets, with all electrons and scalar relativity (X2C).", "structures": "Shapes, conformers and spins were searched with the learned potential OrbMol-v2. The lowest few of each spin were then relaxed in PBE0-D3(BJ), which also gave the harmonic vibrations. That used x2c-TZVPPall on C and H, and the energies' basis on other atoms.", "energies": "Single points on those structures, each with a search for lower electronic states, in x2c-TZVPPall (quadruple zeta from K on) with added diffuse functions, and with no counterpoise correction. Open shells are unrestricted, and so is a singlet where that lowers it. Each species has the spin that is lowest in ωB97M-V, which is the main method. ωB97M(2) is a double hybrid. Its second-order term can fail badly for a partly filled d shell, above all in the first row.", "CCSD(T)": "On restricted Hartree–Fock orbitals, in x2c-TZVPPall, plus MP2's change on going to x2c-QZVPPall with added diffuse functions. Hf to Hg instead have cc-pwCVTZ-PP and cc-pwCVQZ-PP, with core potentials. The valence is correlated, with any shells just under it, and the rest is frozen. It isn't extrapolated to a complete basis.", "thermal_terms": "An ideal gas at 1 bar, of rigid rotors with PBE0-D3(BJ)'s unscaled harmonic vibrations. The entropy of modes under about 100 cm⁻¹ is damped by Grimme's formula. Only one conformer counts, so entropies and free energies of floppy molecules are rough. All the methods share these terms, and the spin–orbit shift.", "charges_and_bond_orders": "Intrinsic charges and spin populations come from the DFT code's own form of intrinsic atomic orbitals, and bond orders are Wiberg–Mayer indices in similar orbitals.", "spin_orbit_coupling": "Its shift is that of self-consistent two-component PBE0, in a triple-zeta basis with spin–orbit core potentials on heavy atoms. A light degenerate radical has its first-order lowering instead, and a free F, Cl or Br atom has its hydride's shift plus that lowering (an atom's from the DFT code's built-in PBE atom)."}, "check_against_measurements": "This reaction counts as unchecked, as the check had too few cases like it. On 30 measured transition metals' bond enthalpies (nearly all to F, Cl or methyl, and none of them to Zr or Hf), ωB97M-V is off by a mean of 18 kJ/mol (4.8%), and passes the marks that were set beforehand.", "check_of_the_search": "Of 139 random reactions that were searched again, with 2.5 times the effort and other random starts, 0 of 263 species and 2 of 32 saddles came out over 4 kJ/mol lower. The largest fall in a barrier was 41 kJ/mol (13%). The reaction enthalpies moved by a mean of 0.1 kJ/mol (0.04%). That leaves out 1 whose repeat hadn't ended.", "doubts": ["Some of these results are doubtful; see the notes after them."], "products_less_reactants": {"enthalpy_at_298_K_kJ_per_mol": {"ωB97M-V": 323.3, "PBE0-D3(BJ)": 372.8, "r²SCAN-D4": 452.6, "ωB97M(2)": 395.6, "CCSD(T)": 371.0}, "agreement": "The 5 values agree on its sign. They span 129 kJ/mol, or 40% of ωB97M-V's.", "its_parts_kJ_per_mol": {"ωB97M-V electronic energy": 331.7, "spin–orbit shift": -1.8, "PBE0-D3(BJ) zero-point energy": -12.8, "heating to 298 K": 6.1}, "PBE0-D3(BJ)_entropy_at_298_K_J_per_mol_K": 162, "ωB97M-V_Gibbs_energy_at_1_bar_kJ_per_mol": {"298 K": 275, "500 K": 242, "700 K": 210}, "D3(BJ)_dispersion's_part_of_PBE0's_value_kJ_per_mol": 3.2}, "the_broken_bond_in_PBE0-D3(BJ)": {"ligand": "O", "distances_Å": {"Ru–O": 1.666}, "bond_order": 1.36, "relaxed_force_constant_N_per_m": 832, "ligand's_intrinsic_charge_e": -0.5, "ligand's_Bader_charge_e": -0.62, "electronic_energy_to_part_the_unrelaxed_fragments_kJ_per_mol": 433, "their_relaxation_afterwards_kJ_per_mol": {"the rest": -52, "the ligand": 0}}, "ceilings_on_the_rate": {"method": "A rough ceiling, as no path was searched: the equilibrium constant, times the rate at which the two products would rejoin if every collision of hard spheres 5 Å across did so, and at most kT/h. A barrier to rejoining, a change of spin or the need to line up makes the real rate lower, perhaps by powers of ten. It's the forward rate alone, in the high-pressure limit, so a small molecule at a reactor's pressure can be far slower, and a surface far faster. The rates aren't checked against measurements, and an error of 10 kJ/mol changes one 8-fold at 300 °C. The methods share their entropies, whose error can be tenfold too, and isn't in the spread.", "200 °C": {"log10_of_the_rate_per_s": {"ωB97M-V": -17.2, "PBE0-D3(BJ)": -22.7, "r²SCAN-D4": -31.5, "ωB97M(2)": -25.2, "CCSD(T)": -22.5}, "spread_across_methods_in_powers_of_ten": 14.3, "in_ωB97M-V": {"set_by": "the products' parting", "ΔH_kJ_per_mol": 324, "log10_of_the_prefactor_of_exp(−ΔH/RT)_per_s": 18.6}}, "300 °C": {"log10_of_the_rate_per_s": {"ωB97M-V": -11.0, "PBE0-D3(BJ)": -15.6, "r²SCAN-D4": -22.8, "ωB97M(2)": -17.6, "CCSD(T)": -15.4}, "spread_across_methods_in_powers_of_ten": 11.8, "in_ωB97M-V": {"set_by": "the products' parting", "ΔH_kJ_per_mol": 325, "log10_of_the_prefactor_of_exp(−ΔH/RT)_per_s": 18.5}}, "400 °C": {"log10_of_the_rate_per_s": {"ωB97M-V": -6.7, "PBE0-D3(BJ)": -10.6, "r²SCAN-D4": -16.7, "ωB97M(2)": -12.3, "CCSD(T)": -10.4}, "spread_across_methods_in_powers_of_ten": 10.0, "in_ωB97M-V": {"set_by": "the products' parting", "ΔH_kJ_per_mol": 325, "log10_of_the_prefactor_of_exp(−ΔH/RT)_per_s": 18.5}}}, "species": [{"species": "RuO4", "name": "ruthenium tetroxide", "formula": "O4Ru", "spin": "singlet", "starts_relaxed": {"by the learned potential": 16, "by DFT, until clearly higher": 3}, "in_PBE0-D3(BJ)": {"bonds_to_the_centre": [{"ligand": "O", "count": 4, "distances_Å": {"Ru–O": 1.666}, "bond_order": 1.36, "relaxed_force_constant_N_per_m": 832, "ligand's_intrinsic_charge_e": -0.5}], "angles_degrees": {"O–Ru–O": [109]}, "centre's_charge_e": {"intrinsic": 2.01, "Bader": 2.47}, "dipole_moment_D": 0.0, "highest_filled_level_eV": -10.47, "orbital_gap_eV": 5.45, "zero_point_energy_kJ_per_mol": 35.1, "entropy_at_298_K_J_per_mol_K": 285, "strongest_harmonic_infrared_bands_[cm⁻¹,km/mol]": [[373, 13], [1017, 461]], "atoms_Å": "Ru 0.000 0.000 0.000; O 1.205 -0.921 -0.689; O 0.521 1.575 0.147; O -0.369 -0.606 1.507; O -1.356 -0.049 -0.965"}}, {"species": "RuO3", "name": "ruthenium trioxide", "formula": "O3Ru", "spin": "singlet", "spins_tried": ["singlet", "triplet"], "starts_relaxed": {"by the learned potential": 22, "by DFT, until clearly higher": 10}, "in_PBE0-D3(BJ)": {"bonds_to_the_centre": [{"ligand": "O", "count": 3, "distances_Å": {"Ru–O": 1.664}, "bond_order": 1.56, "relaxed_force_constant_N_per_m": 809, "ligand's_intrinsic_charge_e": -0.51}], "angles_degrees": {"O–Ru–O": [120]}, "centre's_charge_e": {"intrinsic": 1.52, "Bader": 1.92}, "dipole_moment_D": 0.0, "highest_filled_level_eV": -8.79, "orbital_gap_eV": 3.82, "zero_point_energy_kJ_per_mol": 22.3, "entropy_at_298_K_J_per_mol_K": 286, "strongest_harmonic_infrared_bands_[cm⁻¹,km/mol]": [[316, 3], [992, 317]], "atoms_Å": "Ru 0.000 0.000 0.000; O 0.376 -1.618 0.095; O -1.511 0.474 -0.510; O 1.135 1.144 0.415"}}, {"species": "O", "name": "oxygen atom", "formula": "O", "smiles": "[O]", "spin": "triplet", "⟨S²⟩_in_ωB97M-V": 2.004}], "notes_on_the_results": {"doubts": ["ωB97M-V's reaction energy is 48 kJ/mol below CCSD(T)'s 379 (both electronic), so the main value is unsure."]}, "run_times": ["search over shapes, conformers and spins, with the learned potential OrbMol-v2, 2 runs (4 to 5 atoms): 15 to 17 s each on 4 vCPUs (AMD EPYC).", "PBE0-D3(BJ) relaxations and vibrations, in the DFT code, 3 runs (1 to 5 atoms): 5 to 720 s each on 4 vCPUs (AMD EPYC, Intel Xeon).", "single points in four functionals, with PBE0's charges and bond orders, in the DFT code, 3 runs (1 to 5 atoms): 4 to 98 s each on 4 vCPUs (AMD EPYC).", "PBE0 single points without and with spin–orbit coupling, in the DFT code, 3 runs (1 to 5 atoms): 5 to 10 s each on 4 vCPUs (AMD EPYC).", "CCSD(T) in a triple-zeta basis, and MP2 in a quadruple-zeta one, in the DFT code, 2 runs (4 to 5 atoms): 36 to 66 s each on 8 vCPUs (AMD EPYC).", "CCSD(T) in a triple-zeta basis, and MP2 in a quadruple-zeta one, in the DFT code (1 atoms): 4 s on 4 vCPUs (AMD EPYC).", "PBE0-D3(BJ) single points of the two unrelaxed fragments, in the DFT code (4 atoms): 27 s on 4 vCPUs (AMD EPYC)."]}